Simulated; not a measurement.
{"formula": "Ba2PdAgSb2", "space_group": "P-6m2", "property": "relaxed structure and formation energy", "method": {"name": "r²SCAN+rVV10", "program": "dft", "known_error": "On compounds with a large volume per atom in our tests, it missed measured formation enthalpies by 0.06 eV per atom and volumes by 1.7% on average. Its competing phases and elements may have used one too. Put on one zero, their energies agreed within 0.13 meV per atom in nine of ten, but about one magnetic run in fifty ended in another state."}, "notes": ["A learned potential took the relaxation's first steps, and DFT finished it. No distortion of lower symmetry was looked for, except any that an order of spins or orbitals brings, so the crystal may be unstable against one.", "The values with spin–orbit coupling rest on a further run, with no atom moved. All the others leave it out.", "The hull is built from a list of measured and predicted phases of these elements, in the same method. Most of those were relaxed by a learned potential and then loosely by DFT, which in a few left the potential's cell as it was.", "In our tests the cohesive energies of 22 transition metals missed by 0.4 eV per atom on average, and a compound carries its elements' errors in proportion.", "The states at the Fermi level are averaged over about 0.1 eV.", "A label such as Sb1 counts that element's sites, in the structure's order.", "The formation energy is relative to bcc Ba, fcc Pd (ferromagnetic in r²SCAN+rVV10, unlike the real metal; the moments lower that metal by about 10 meV per Pd atom), fcc Ag and rhombohedral Sb.", "Our list of phases has no other structure of this formula, so none was compared."], "values": {"formation_energy_eV_per_atom": -0.966, "energy_above_hull_meV_per_atom": 6, "cohesive_energy_eV_per_atom": 3.91, "band_gap_eV": 0.0, "states_at_fermi_level_per_eV_per_atom": 0.24, "unenhanced_sommerfeld_coefficient_mJ_per_K2_per_mol_of_atoms": 0.57, "density_g_per_cm3": 6.65, "volume_Å3_per_atom": 30.48, "magnetic_order": "none", "formation_energy_with_spin_orbit_eV_per_atom": -0.965, "band_gap_with_spin_orbit_eV": 0.0, "states_at_fermi_level_with_spin_orbit_per_eV_per_atom": 0.25, "dimensions_of_bonding": 3, "is_polar": false, "nearest_neighbours_Å": {"Ag–Sb": 2.71, "Pd–Sb": 2.71, "Ba–Sb": 3.58}, "neighbours": {"Ba": "6 Sb (3 at 3.58 and 3 at 3.66 Å), 3 Pd at 3.58 Å and 3 Ag at 3.66 Å", "Pd": "3 Sb at 2.71 Å and 6 Ba at 3.58 Å", "Ag": "3 Sb at 2.71 Å and 6 Ba at 3.66 Å", "Sb1": "3 Ag at 2.71 Å and 6 Ba at 3.66 Å", "Sb2": "3 Pd at 2.71 Å and 6 Ba at 3.58 Å"}, "lowest_mixture_of_other_formulas": [{"formula": "BaAgSb", "space_group": "P6_3/mmc", "share_of_atoms": 0.5, "formation_energy_eV_per_atom": -0.925, "structure_is_from": "the Materials Project"}, {"formula": "BaPdSb", "space_group": "P-6m2", "share_of_atoms": 0.5, "formation_energy_eV_per_atom": -1.019, "structure_is_by_analogy": true}], "energy_above_that_mixture_meV_per_atom": 6}, "structure": {"cell": {"a": 4.688, "c": 9.608}, "sites": [["Ba", "2g", 0, 0, 0.2434], ["Pd", "1c", "1/3", "2/3", 0], ["Ag", "1f", "2/3", "1/3", 0.5], ["Sb", "1d", "1/3", "2/3", 0.5], ["Sb", "1e", "2/3", "1/3", 0]], "relaxed_in": "r²SCAN+rVV10", "before_relaxation": {"source": "a calculated one from the Open Quantum Materials Database", "space_group": "P-6m2", "cell": {"a": 4.731, "c": 9.689}, "sites": [["Ba", "2g", 0, 0, 0.2421], ["Pd", "1c", "1/3", "2/3", 0], ["Ag", "1f", "2/3", "1/3", 0.5], ["Sb", "1d", "1/3", "2/3", 0.5], ["Sb", "1e", "2/3", "1/3", 0]]}}, "notes_on_the_results": {"notes": ["No lower state came from starting with parallel spins."]}, "run_times": {"relaxation_and_ground_state": ["The learned potential PET-MAD, first guess at the structure, which DFT may not use (6 atoms): 11 s on 4 vCPUs (Intel Xeon).", "r²SCAN+rVV10 single point, 5 runs (6 atoms): from 15 s (75 k-points, spin-polarised) to 25 s (256 k-points, spin-polarised, light settings) on 4 vCPUs (AMD EPYC), summing to 89 s.", "r²SCAN+rVV10 relaxation (6 atoms, 256 k-points, 5 steps): 28 s on 4 vCPUs (AMD EPYC).", "r²SCAN+rVV10 single point with band energies (6 atoms, 324 k-points, bands at 114 k-points): 14 s on 16 vCPUs (AMD EPYC).", "r²SCAN+rVV10 single point with density of states (6 atoms, 108 k-points, 864-point k-mesh for the density of states): 25 s on 4 vCPUs (AMD EPYC).", "r²SCAN+rVV10+SOC single point with density of states (6 atoms, 108 k-points, 864-point k-mesh for the density of states): 21 s on 16 vCPUs (AMD EPYC).", "Together these used 20 vCPU-minutes."]}}